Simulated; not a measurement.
{"formula": "PbAl(OH)2F3", "space_group": "P-1", "property": "refractive index and optical absorption", "method": {"name": "r²SCAN+rVV10 by independent particles, moved to HSE06's gap, without excitons, local fields, phonons or spin–orbit coupling", "program": "dft", "known_error": "In our tests on 54 crystals with direct gaps over 1.2 eV, it missed the refractive index measured below the gap by 3% on average, while Abbe numbers were about a quarter too high, and absorption near the edge was often only half the measured."}, "notes": ["Local fields would lower the index and the absorption most for light polarised perpendicular to its layers. In our tests on four layered semiconductors, that index less the one within the layers was 0.2 to 0.6 too high, so a large birefringence may be half the real one, and a small one many times too small or of the wrong sign. If p, d or f levels of Pb form a band edge, spin–orbit coupling mixes them, which can brighten a weak or forbidden transition, though not one that parity forbids, and can shrink the spread between polarisations.", "The onsets share the error of HSE06's gap. In our tests on ten halides of Tl or Pb, HSE06 without spin–orbit coupling missed the measured gap by 0.3 eV on average, either way.", "In our tests on five halides of Tl or Pb, HSE06's gap with the coupling was 0.4 to 1.0 eV narrower than the measured one.", "Coordinates of k are in the reciprocal axes of the conventional cell.", "The remaining notes are on the crystal's structure and ground state.", "The gap in r²SCAN+rVV10 is typically 20 to 30% too narrow, by our tests.", "With spin–orbit coupling a gap in r²SCAN+rVV10 is usually too narrow, so it needn't be nearer the real one than the gap without."], "caution": "Some of these results are doubtful; see the notes after them.", "structure": {"cell": {"a": 5.047, "b": 6.154, "c": 6.784, "alpha": 104.53, "beta": 90.45, "gamma": 107.56}, "sites": [["Pb", "2i", 0.2034, 0.3164, 0.1913], ["Al", "2i", 0.1622, 0.1884, 0.6726], ["O", "2i", 0.0975, 0.8573, 0.5501], ["O", "2i", 0.0996, 0.8962, 0.1417], ["H", "2i", 0.2668, 0.8116, 0.5286], ["H", "2i", 0.2735, 0.8576, 0.1434], ["F", "2i", 0.2016, 0.4966, 0.773], ["F", "2i", 0.4233, 0.2002, 0.8625], ["F", "2i", 0.4388, 0.259, 0.5071]], "relaxed_in": "r²SCAN+rVV10", "starting_structure": "a measured one from the Crystallography Open Database"}, "values": {"refractive_index_at_long_wavelengths": 1.7, "electronic_permittivity": 2.89, "refractive_index_at_589_nm": 1.72, "refractive_index_at_589_nm_by_polarisation": {"at 5° from a": 1.71, "at 6° from c": 1.72, "nearly perpendicular to the ac plane": 1.73}, "birefringence_at_long_wavelengths": 0.019, "birefringence_at_589_nm": 0.023, "abbe_number": 46, "onset_of_direct_absorption_at_1_per_μm_eV": 6.33, "onset_above_band_gap_eV": 0.41, "onset_of_direct_absorption_at_10_per_μm_eV": 6.54, "direct_absorption_at_589_nm_per_μm": 0, "efficiency_of_an_ideal_solar_cell_0.5_μm_thick_by_direct_absorption_percent": 0.0}, "measured": ["Measured: refractive index 1.629 (artroeite, single crystal, at 589 nm, least principal value)."], "ground_state": {"method": "r²SCAN+rVV10", "program": "dft", "energy_above_hull_meV_per_atom": 0, "magnetic_order": "none"}, "notes_on_the_results": {"notes": ["Every transition is moved up by 0.89 eV, which makes the least direct gap 6.13 eV, as in HSE06. The band gap in HSE06 is 5.93 eV, and without phonons nothing is absorbed between the two.", "The transition across r²SCAN+rVV10's least direct gap, at the zone-boundary point k = (0.5, −0.5, 0), is forbidden or nearly so: its Kane energy 2|p|²/m is under 0.01 eV. The first transition at that point whose mean Kane energy is 1 eV or more lies 0.84 eV higher.", "Some polarisation reaches 1 per μm at 6.25 eV, and at 6.54 eV all of them do, a spread of 0.29 eV. The first polarisation lies at 32° from a and the last at 30° from c, 90° apart.", "Up to 13 eV, the mean ε₂, smoothed, has a peak of 4.5 at 8.4 eV.", "Spin–orbit coupling, which is left out, narrows the least direct gap by 0.46 eV, and may move the onsets by as much."]}, "run_times": {"this_property": ["HSE06 single point with band energies (18 atoms, 36 k-points, bands at 7 k-points): 19 s on 16 vCPUs (AMD EPYC).", "r²SCAN+rVV10 single point with independent-particle optics, 2 runs (18 atoms, 100 k-points): 12 s (1 k-point for the optics, 31 empty bands) and 74 s (47 empty bands) on 16 vCPUs (AMD EPYC).", "Together these used 28 vCPU-minutes."]}}